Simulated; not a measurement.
{"property": "capture of carriers at a defect's level", "host": "α-Al₂O₃", "formula": "Al2O3", "space_group": "R-3c", "defect": "Be on a site of Al", "symbol": "Be_Al", "level": "(+1/0)", "series": ["Capture at the levels of Be_Al in α-Al₂O₃", "Capture at the (+1/0) level of Be_Al in α-Al₂O₃, alone and with a neighbouring defect", "Capture at the (+1/0) level of defects on a site of Al in α-Al₂O₃", "Capture at the (+1/0) level of Be on a cation's site, in several hosts"], "method": "Every value is calculated by DFT, and not measured, in our plane-wave PAW DFT code. Each is under its method's name: the screened hybrid HSE06; DD-r²SCAN, which is r²SCAN with a share of 1/ε∞ = 0.322 of unscreened exact exchange; the middle-range hybrid HISS; or plain r²SCAN, whose gap is too narrow. The cell has 190 sites, on r²SCAN's lattice, with one mean-value k-point and smooth cutoffs centred on 510 eV (HSE06 and HISS) and 540 eV (DD-r²SCAN and r²SCAN). Each charge's start came from a search of many sites, shapes and spins in r²SCAN and HSE06, on an earlier build. HSE06 relaxed those starts. To find two states that a downhill path joins, one charge's structure is then given the other charge and relaxed. Each method relaxed both states at those spins, and followed each along the line through the minima, with closed shells kept unpolarised. Lower electronic states were searched for at both minima's structures, and not at the other points. The points take a looser SCF tolerance than the default, which moved a test's energy by under 0.2 meV. Where the carrier leaves its orbital on the defect, the difference of the two curves is extended as a straight line. Levels have Kumagai and Oba's correction (Phys. Rev. B 89, 195205), and count from that method's own band edges. The ions beyond the cell are added, as a second vibration that a point charge displaces, to the relaxation energies, Huang–Rhys factors, light, barriers and cross-sections. Cross-sections follow Alkauskas, Yan and Van de Walle (Phys. Rev. B 90, 075202), on each method's anharmonic curves. All take HSE06's electron–phonon coupling with the bands within 26 meV of the edge, uncorrected for the cell's charge, and a point charge's Sommerfeld factor at HSE06's harmonic mean mass. That analysis is by our own code. There is no spin–orbit coupling, dispersion term, vibrational entropy or narrowing of the gap by vibrations.", "lab_check": {"result": "This kind missed most of the marks that were set before it was compared with measurements. Only its levels passed. The figures are HSE06's, mostly for Si, Ge and GaN, and no gate oxide or silicon nitride was checked.", "levels": "Passed in HSE06 and DD-r²SCAN, and missed in the other two. 55 of 57 were found, and missed by 0.13 eV on average (10% of the gap), and by up to 0.67. DD-r²SCAN's missed by 0.13, HISS's by 0.18 and r²SCAN's by 0.28. Differences within a host missed by 0.14 eV, which is 90% of their mean size, though those over 0.2 eV had the right sign in 93% of pairs. The only three in oxides (Ga₂O₃ and ZnO) were all about 0.4 eV too shallow (34 to 71% of their depth). HSE06's gaps of GaN and AlN are 8% too narrow, and the other hybrids' 5 to 16% too wide. Oxides' gaps may be further off.", "relaxation_energies": "Missed. 20 were too large by 0.17 eV on average (53% of the measured mean), as an offset and not a factor, and the other hybrids' were larger still. In GaN about 0.07 eV of that comes from how the measured ones are defined. Changes within a host were good to 28%, and those over 0.1 eV had the right sign in 96% of pairs. Ten phonon energies were 37% too low, largely as they leave out the ions beyond the cell.", "light": "Missed. All 16 energies were too low, by 0.45 eV on average (17%; DD-r²SCAN's missed by 12% and HISS's by 11%) and by up to 1.3 in ZnO, though changes over 0.2 eV within a host all had the right sign. Ten widths in GaN were within 11% on average, but their order was unreliable.", "cross_sections": "Missed badly. 30 of 44 got a value. The 16 that release under three times their relaxation energy were off by a median factor of 10, and by up to 10⁵. The other 14 were off by a median factor of about 6,000, and by up to 10¹⁰ or more, nearly all too low, as were all 7 at attractive centres.", "barriers": "Missed. The cross-sections' own had a value for only 11, which missed by 0.02 eV on average, or as much as their size. Of the 16 classical barriers on the curves, 8 were under 0.1 eV, and the rest were 0.12 to 2.3 eV. So a high barrier or a small cross-section here doesn't show that the real capture is slow."}, "known_error": "A random sample, of 69 levels of 25 defects, was repeated in HSE06 in a cell about twice as large, at one k-point. In gaps over 2 eV the levels moved by 0.3% of the gap on average, the relaxation energies by 1.5% of their mean and the barriers by 5% of theirs. In narrower gaps those were 1.3%, 7% and 27%, the last mostly in a few cases. Cross-sections typically moved under twofold, but at worst by over 10⁵ (in Ge). By the later, fuller set of those repeats, about one in nine distances between the minima, and one in seven Huang–Rhys factors, moved by 10% or more. Searching 26 crossings in all coordinates changed their barriers by about 20% of their mean, and lowered 5 by over 0.1 eV. In a small cell, VASP's HSE06 repeated 172 sums of the two relaxation energies to 0.3% of their mean in the wider gaps, and to 0.5% in the narrower. In one more it ended in another electronic state, and was 55% higher. A barrier that rests on an extended curve is rough. Searching 61 defects again, with three times the random moves, found a lower state at 7 of their 183 stable charges (4%).", "definitions": "Q is the mass-weighted distance along the straight line from the higher charge's minimum (x = 0) to the lower's (x = 1). A charge's relaxation energy is its energy at the other's structure above its own minimum. Its phonon energy is from the cell's curvature along Q about that minimum, and its Huang–Rhys factor counts the phonons in its relaxation. A barrier on the curves is the least classical energy at which the two states meet, with the carrier at its band's edge. Tunnelling or a crossing off the line can make a real activation energy far lower, and a repulsive centre's field adds to it. Marcus's is (released − λ)²/4λ, for the mean relaxation energy λ, where the two are within twofold. A capture is inverted if it releases more than the final charge's relaxation energy. Light's energies are vertical ones, between the level and that band's edge. They're given where they lie in the gap and both charges keep the carrier on the defect, and don't show that it glows. A width is at half height, for a Gaussian. It takes one vibration along the line for all those in the cell, and so is narrower than they would give wherever soft and stiff ones both take part. A cross-section is for direct capture by many phonons alone, into one final structure, and is the coefficient over √(3kT/m), with the density-of-states mass. It leaves out capture through excited or hydrogen-like states, other vibrations, Auger capture and light, so a real one can be far larger. The carrier is taken to be in its band, though many oxides trap holes by themselves. A host's atom between the sites, with an empty site beside it, has sometimes just swung aside by about 1 Å, with its bonds whole. A small v is a vacancy.", "notes_with_values_in_HSE06_unless_they_name_another_method": ["Some of these results are doubtful; see the notes after them."], "band_gap_eV": {"HSE06": 8.11, "DD-r²SCAN": 10.15, "HISS": 9.45, "r²SCAN": 7.15}, "level_above_valence_band_eV": {"HSE06": 0.83, "DD-r²SCAN": 1.9, "HISS": 1.35, "r²SCAN": 0.21}, "distance_between_the_minima_u½Å": {"HSE06": 1.49, "DD-r²SCAN": 1.59, "HISS": 1.6, "r²SCAN": 1.23}, "longest_move_of_an_atom_Å": {"HSE06": 0.14, "DD-r²SCAN": 0.16, "HISS": 0.16, "r²SCAN": 0.11}, "part_of_each_relaxation_energy_from_ions_beyond_the_cell_eV": 0.39, "states": [{"charge": 1, "net_spin_μB": 2, "structure_in_HSE06": "One Be lies 0.79 Å from a 6-fold site of Al, with 3 O at 1.58 to 1.60 Å.", "relaxation_is_a_rough_one_from_an_extended_curve_in": "HSE06 and r²SCAN", "relaxation_energy_eV": {"HSE06": 1.18, "DD-r²SCAN": 1.52, "HISS": 1.5, "r²SCAN": 0.71}, "phonon_energy_meV": {"HSE06": 58, "DD-r²SCAN": 62, "HISS": 62, "r²SCAN": 46}, "Huang_Rhys_factor": {"HSE06": 17.0, "DD-r²SCAN": 22.0, "HISS": 22.0, "r²SCAN": 10.0}}, {"charge": 0, "net_spin_μB": 1, "structure_in_HSE06": "One Be lies 0.70 Å from a 6-fold site of Al, with 3 O at 1.59 to 1.61 Å.", "relaxation_energy_eV": {"HSE06": 1.27, "DD-r²SCAN": 1.61, "HISS": 1.62, "r²SCAN": 0.8}, "phonon_energy_meV": {"HSE06": 63, "DD-r²SCAN": 66, "HISS": 66, "r²SCAN": 57}, "Huang_Rhys_factor": {"HSE06": 17.0, "DD-r²SCAN": 22.0, "HISS": 22.0, "r²SCAN": 11.0}}], "electron_capture": {"reaction": "Be_Al(+1) + e⁻ → Be_Al(0)", "centre": "attractive", "energy_released_eV": {"HSE06": 7.28, "DD-r²SCAN": 8.25, "HISS": 8.1, "r²SCAN": 6.94}, "barrier_rests_on_an_extended_curve_in": "HSE06, DD-r²SCAN, HISS and r²SCAN", "barrier_on_the_curves_eV": {"HSE06": "over 2.5", "DD-r²SCAN": "over 2.5", "HISS": "over 2.5", "r²SCAN": "over 2.5"}, "Marcus's_barrier_eV": {"HSE06": "over 2.5", "DD-r²SCAN": "over 2.5", "HISS": "over 2.5", "r²SCAN": "over 2.5"}, "emitted_light_eV": {"HSE06": 6.01, "DD-r²SCAN": 6.64, "HISS": 6.48, "r²SCAN": 6.14}, "its_width_at_0_K_eV": {"HSE06": 0.63, "DD-r²SCAN": 0.79, "HISS": 0.8, "r²SCAN": 0.58}, "absorbed_light_that_frees_the_carrier_eV": {"DD-r²SCAN": 9.77}, "doubts_on_the_cross_section": "In HSE06 the capture releases over three times its relaxation energy, where one vibration gives far too little, and other routes usually take over. An attractive centre often captures much faster through its hydrogen-like states.", "direct_multiphonon_cross_section_at_300_K_cm²": {"HSE06": "under 1e-24", "DD-r²SCAN": "under 1e-24", "HISS": "under 1e-24", "r²SCAN": "under 1e-24"}, "in_HSE06": {"coupling_eV_per_u½Å": 0.014, "coupling_taken_at": "Be_Al(+1)", "Sommerfeld_factor_at_300_K": 10.0}}, "hole_capture": {"reaction": "Be_Al(0) + h⁺ → Be_Al(+1)", "centre": "neutral", "energy_released_eV": {"HSE06": 0.83, "DD-r²SCAN": 1.9, "HISS": 1.35, "r²SCAN": 0.21}, "barrier_rests_on_an_extended_curve_in": "HSE06, DD-r²SCAN and r²SCAN", "barrier_on_the_curves_eV": {"HSE06": 0.03, "DD-r²SCAN": 0.03, "HISS": 0.01}, "Marcus's_barrier_eV": {"HSE06": 0.03, "DD-r²SCAN": 0.02, "HISS": 0.01, "r²SCAN": 0.1}, "emitted_light_eV": {"DD-r²SCAN": 0.38}, "absorbed_light_that_frees_the_carrier_eV": {"HSE06": 2.1, "DD-r²SCAN": 3.51, "HISS": 2.97, "r²SCAN": 1.01}, "direct_multiphonon_cross_section_at_300_K_cm²": {"HSE06": 2.2e-15, "DD-r²SCAN": 3e-15, "HISS": 4.5e-15, "r²SCAN": 2.7e-16}, "its_range_among_the_hybrids_in_decades": 0.3, "in_HSE06": {"coupling_eV_per_u½Å": 0.03, "coupling_taken_at": "Be_Al(+1)", "Sommerfeld_factor_at_300_K": 1.0, "coefficient_at_300_K_cm³_per_s": 1.8e-08, "cross_section_cm²": {"150 K": 3.2e-15, "450 K": 1.8e-15}, "its_activation_energy_near_300_K_eV": -0.01}}, "agreement_between_methods": {"the_level_lies": {"in the gap's lower half": "HSE06, DD-r²SCAN, HISS and r²SCAN"}, "the_lower_barrier_on_the_curves_is": {"the hole's": "HSE06, DD-r²SCAN, HISS and r²SCAN"}, "the_electron's_capture_is": {"inverted": "HSE06, DD-r²SCAN, HISS and r²SCAN"}, "the_hole's_capture_is": {"not inverted": "HSE06, HISS and r²SCAN", "inverted": "DD-r²SCAN"}, "range_of_λ_among_the_hybrids_as_percent_of_its_mean": 24}, "atoms_in_HSE06": {"orbital_that_takes_the_carrier": "By Löwdin's projections at x = 0.5 and one k-point, which can make like atoms differ, it has 62% on O5 (mostly p), 11% on O9 (mostly p) and 6% on O4 (mostly p), and 5% on the half of the atoms that is furthest from the defect.", "bonds_and_near_distances_that_change_most_Å_from_+1_to_0": ["O5–Al2 1.983 → 1.858", "Al1–O5 1.911 → 1.788", "Al1–O7 1.913 → 2.030", "Al3–O11 1.872 → 1.973", "O5–Al3 1.894 → 1.812", "O9–Al4 2.032 → 1.957"], "columns": "atom | place at x = 0, in Å from the defect's middle | move to x = 1, in Å | moments at x = 0 and 1, in μB | Bader charges likewise", "nearest_atoms": ["Be1 | 0.00 0.00 0.00 | -0.02 0.02 -0.09 | 0.01 0.00 | 1.76 1.76", "O1 | -1.58 -0.06 0.07 | -0.02 -0.03 0.03 | 0.01 0.00 | -1.73 -1.74", "O2 | 0.91 -1.30 0.08 | 0.00 0.01 -0.01 | 0.01 0.01 | -1.73 -1.73", "O3 | 0.71 1.43 0.03 | 0.01 0.00 0.03 | 0.03 0.01 | -1.71 -1.73", "O4 | -0.73 -1.21 -2.23 | 0.00 -0.06 0.02 | 0.05 0.01 | -1.67 -1.70", "O5 | -0.74 1.41 -2.31 | 0.02 -0.08 0.08 | 0.72 0.02 | -1.06 -1.69", "O6 | 1.60 -0.01 -2.31 | 0.01 0.00 0.02 | 0.71 0.71 | -1.07 -1.07", "Al1 | 0.03 2.79 -1.22 | -0.04 -0.10 -0.08 | 0.01 0.00 | 2.59 2.59", "Al2 | -0.04 -0.02 -3.48 | -0.03 0.05 0.10 | 0.01 0.01 | 2.59 2.59", "O7 | 0.74 4.01 0.06 | -0.01 -0.01 -0.01 | 0.00 0.00 | -1.73 -1.72", "Al3 | -2.49 1.41 -3.02 | 0.12 0.01 0.05 | 0.01 0.00 | 2.59 2.58", "O8 | 3.09 0.13 -4.25 | 0.01 0.00 0.00 | 0.14 0.12 | -1.62 -1.64", "O9 | -1.64 2.66 -4.25 | -0.03 0.03 -0.06 | 0.11 0.00 | -1.64 -1.73", "O10 | -1.46 -2.73 -4.31 | 0.00 -0.01 -0.01 | 0.00 0.00 | -1.72 -1.73", "O11 | -3.86 1.39 -4.30 | 0.02 0.01 0.01 | 0.00 0.00 | -1.73 -1.73", "Al4 | -2.38 1.38 -5.65 | 0.00 0.02 0.03 | 0.00 0.00 | 2.59 2.59"]}, "curves_in_HSE06": {"columns": "x | Q in u½Å | the cell's energy in eV above its own minimum, of Be_Al(+1) | of Be_Al(0). Brackets mark a point that the curve leaves out, as one charge's electrons are changing their state there or before it, and a dash one that wasn't obtained.", "points": ["-1.67 | -2.48 | 2.602 | –", "-1.23 | -1.83 | 1.403 | –", "-0.81 | -1.21 | 0.604 | (2.128)", "-0.40 | -0.60 | 0.147 | 1.428", "0.00 | 0.00 | 0.000 | 0.873", "0.25 | 0.37 | 0.054 | 0.544", "0.50 | 0.75 | 0.212 | 0.255", "0.75 | 1.12 | 0.453 | 0.065", "1.00 | 1.49 | (0.719) | 0.000", "1.37 | 2.04 | (1.023) | 0.148", "1.74 | 2.59 | – | 0.608", "2.11 | 3.14 | – | 1.409", "2.49 | 3.72 | – | 2.610"]}, "host_crystal": {"primitive_cell_Å": ["-4.7596 0.0000 0.0000", "2.3798 -4.1219 0.0000", "-2.3798 1.3740 4.3321"], "supercell_matrix": [[-2, -3, -1], [0, 2, -1], [3, 0, -1]], "nearest_image_Å": 12.7, "means_over_directions_in_r²SCAN": {"optical_permittivity": 3.1, "static_permittivity": 10.1, "mean_longitudinal_optical_phonon_meV": 108}, "masses_of_one_band_and_valley_in_HSE06": {"electron": {"density_of_states": 0.38, "harmonic_mean": 0.38}, "hole": {"density_of_states": 2.1, "harmonic_mean": 0.9}}}, "notes_on_the_results": {"notes_with_values_in_HSE06_unless_they_name_another_method": ["In HSE06 and r²SCAN the carrier moves to other atoms on the way to the conduction band, and the curves follow it. Its first orbital might give a lower barrier."]}, "run_times": ["HSE06 relaxation and search for lower electronic states in our DFT code, 3 runs (190 atoms): 22 to 29 s each on one H100.", "HSE06 in our DFT code: both charges' relaxations, the points of both curves, and the searches for lower electronic states (190 atoms): 225 s on one H100.", "HSE06 relaxation of the perfect supercell, and band edges in the primitive cell, in our DFT code (190 atoms): 22 s on one H200.", "HSE06 electron–phonon couplings with the band edges in our DFT code (190 atoms): 145 s on one H100.", "DD-r²SCAN in our DFT code: both charges' relaxations, the points of both curves, and the searches for lower electronic states (190 atoms): 245 s on one H100.", "DD-r²SCAN relaxation of the perfect supercell, and band edges in the primitive cell, in our DFT code (190 atoms): 14 s on one H200.", "HISS in our DFT code: both charges' relaxations, the points of both curves, and the searches for lower electronic states (190 atoms): 254 s on one H100.", "HISS relaxation of the perfect supercell, and band edges in the primitive cell, in our DFT code (190 atoms): 28 s on one H200.", "r²SCAN in our DFT code: both charges' relaxations, the points of both curves, and the searches for lower electronic states (190 atoms): 806 s on 32 vCPUs (AMD EPYC 9755).", "r²SCAN relaxation of the perfect supercell, and band edges in the primitive cell, in our DFT code (190 atoms): 12 s on 32 vCPUs (AMD EPYC)."]}